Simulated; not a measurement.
{"formula": "AgHgPuO5", "space_group": "C2/c", "property": "electric field gradients and quadrupole couplings", "method": {"name": "r²SCAN", "program": "dft", "known_error": "These runs use the DFT code's usual PAW data, as the ground state did."}, "notes": ["The gradients are for atoms at rest. Vzz is the tensor's principal value of largest size. A coupling is the size of eQVzz/h, for the isotope's tabulated quadrupole moment Q (Stone, IAEA, INDC(NDS)-0833, 2021). A site's number counts its element's sites in the structure's order.", "Spin–orbit coupling is left out, which can move the gradients at and beside Hg and Pu. In our tests it moved some heavy elements' by next to nothing, and Bi's in Bi₂Se₃ by over half.", "We haven't compared a gradient at Hg with measurement, so the known error doesn't cover it.", "The gradients are those of the magnetic state, whose order, uneven filling of the orbitals or slight distortion can give a site a gradient or an asymmetry that the structure's symmetry forbids. Where it makes a site's atoms differ, the largest is given. An NQR line leaves out the hyperfine field of that order, which would split it.", "The remaining notes are on the crystal's structure and ground state.", "A partly filled 5f shell has several states in r²SCAN, and a calculation can end in one that is up to 0.1 eV per atom above the lowest, with another gap and another ranking of the magnetic orders.", "r²SCAN puts the filled 5f levels of plutonium too high and the empty ones too low, so the real gap may be much wider than r²SCAN's, as it was by 1.5 to 2 eV in our tests of three dioxides.", "With spin–orbit coupling a gap in r²SCAN is usually too narrow, so it needn't be nearer the real one than the gap without.", "r²SCAN can choose the wrong magnetic order, or give one to a crystal that really has none."], "caution": "Some of these results are doubtful; see the notes after them.", "values": {"sites": {"Ag": {"Vzz_1e21_V_per_m2": -9.91, "asymmetry": 0.81}, "Hg": {"Vzz_1e21_V_per_m2": -60.1, "asymmetry": 0.04, "Vzz_axis": "towards a neighbouring O", "isotope": "201Hg", "quadrupole_coupling_size_MHz": 562, "highest_NQR_line_MHz": 281}, "Pu": {"Vzz_1e21_V_per_m2": null}, "O1": {"Vzz_1e21_V_per_m2": 4.87, "asymmetry": 0.66, "isotope": "17O", "quadrupole_coupling_size_MHz": 3.02, "highest_NQR_line_MHz": 0.843}, "O2": {"Vzz_1e21_V_per_m2": 5.08, "asymmetry": 0.16, "isotope": "17O", "quadrupole_coupling_size_MHz": 3.14, "highest_NQR_line_MHz": 0.938}, "O3": {"Vzz_1e21_V_per_m2": 8.53, "asymmetry": 0.48, "isotope": "17O", "quadrupole_coupling_size_MHz": 5.28, "highest_NQR_line_MHz": 1.52}}}, "structure": {"cell": {"a": 7.241, "b": 10.729, "c": 7.386, "beta": 111.59}, "sites": [["Ag", "4e", 0, -0.0039, 0.25], ["Hg", "4e", 0, 0.4357, 0.25], ["Pu", "4c", 0.25, 0.25, 0], ["O", "4e", 0, 0.7099, 0.25], ["O", "8f", 0.0924, 0.1666, 0.0983], ["O", "8f", 0.1928, 0.4276, 0.113]], "relaxed_in": "r²SCAN", "starting_structure": "a calculated one from the Alexandria database"}, "ground_state": {"method": "r²SCAN", "program": "dft", "energy_above_hull_meV_per_atom": 62, "magnetic_order": "antiferromagnetic"}, "notes_on_the_results": {"notes": ["In 10²¹ V/m², Vzz comes out as +120 (asymmetry 0.27) at Pu. That isn't given as a value, since the f shell may be partly filled, and this calculation can't be relied on for which of its orbitals are filled.", "Where the asymmetry is near 1, Vzz's sign and axis say little.", "The remaining notes are on the crystal's structure and ground state.", "The ground state's moments on plutonium are the spins alone, without the orbital moments that spin–orbit coupling brings. The real moments on plutonium, and their order, may be quite different, or they may vanish.", "The ground state's band edges weren't searched for again with spin–orbit coupling, so its gap with that may be too wide."]}, "run_times": {"this_property": ["r²SCAN single point with electric field gradients (32 atoms, 80 k-points, spin-polarised): 91 s on 16 vCPUs (Intel Xeon)."]}}